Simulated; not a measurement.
{"formula": "RhPt4In", "space_group": "C2/m", "property": "band gap", "method": {"name": "HSE06, without phonons or spin–orbit coupling", "program": "dft", "known_error": "In our tests HSE06 closed several narrow gaps, of up to 0.3 eV, and an optical one of 0.75 eV. A zero can also be false where the real crystal has a lower symmetry."}, "values": {"band_gap_eV": 0.0, "band_gap_with_spin_orbit_eV": null}, "structure": {"cell": {"a": 8.814, "b": 3.996, "c": 5.585, "beta": 107.23}, "sites": [["Rh", "2a", 0, 0, 0], ["Pt", "4i", 0.3328, 0, 0.1605], ["Pt", "4i", 0.3336, 0, 0.6723], ["In", "2c", 0, 0, 0.5]], "relaxed_in": "r²SCAN", "starting_structure": "a calculated one from the Alexandria database"}, "ground_state": {"method": "r²SCAN", "program": "dft", "energy_above_hull_meV_per_atom": 54, "band_gap_eV": 0.0, "band_gap_with_spin_orbit_eV": 0.0, "magnetic_order": "none"}, "notes_on_the_results": {"notes": ["HSE06 with spin–orbit coupling wasn't run, since so plain a metal would have no gap with it either."]}, "run_times": {"this_property": ["HSE06 single point with band energies (6 atoms, 192 k-points, bands at 12 k-points): 21 s on 16 vCPUs (AMD EPYC)."]}}